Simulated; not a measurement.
{"formula": "CrPaSb2O8", "space_group": "Cmmm", "property": "plasma frequency and Fermi velocity", "method": {"name": "r²SCAN+U (U = 1 eV on Cr)", "program": "The DFT code and BoltzTraP2 26.3.1", "known_error": "In our tests on 28 metals, its plasma frequencies missed the measured ones by 13% in the median and were mostly too high, most of all in the magnets Fe and FeSn, at 1.7 and 2.6 times the measured."}, "notes": ["BoltzTraP2 interpolated the bands from 305 irreducible k-points. The sums over the Fermi surface are at 300 K, without spin–orbit coupling. The plasma frequency is Drude's, unscreened. All electrons are taken to have one mean free path λ, which isn't calculated. Correlations that make electrons heavier are left out.", "In reality an actinide's 5f bands are much changed by spin–orbit coupling and by correlation, which are left out, so these figures are only a rough guide wherever those bands reach the Fermi level.", "These figures depend on the U, and this method can leave a real Mott insulator metallic.", "These are the figures of the magnetic order that is given, and can change much with that order.", "The remaining notes are on the crystal's structure and ground state.", "Few compounds of Pa have been made, so a missing competing phase is likelier than usual.", "r²SCAN+U can choose the wrong magnetic order, or give one to a crystal that really has none."], "caution": "Some of these results are doubtful; see the notes after them.", "structure": {"cell": {"a": 6.846, "b": 6.901, "c": 6.64}, "sites": [["Cr", "2a", 0, 0, 0], ["Pa", "2d", 0, 0, 0.5], ["Sb", "4l", 0, 0.5, 0.2336], ["O", "4i", 0, 0.2985, 0], ["O", "4j", 0, 0.3207, 0.5], ["O", "8o", 0.1899, 0, 0.2377]], "relaxed_in": "r²SCAN+U (U = 1 eV on Cr)", "starting_structure": "a calculated one from the Alexandria database"}, "values": {"plasma_frequency_eV": 1.12, "rms_fermi_velocity_1e5_m_per_s": 2.71, "resistivity_times_mean_free_path_1e-16_ohm_m2": 129, "lowest_plasma_frequency_eV": 0.76, "highest_plasma_frequency_eV": 1.61, "resistivity_times_mean_free_path_along_best_axis_1e-16_ohm_m2": 65.8, "resistivity_times_mean_free_path_along_worst_axis_1e-16_ohm_m2": 249}, "ground_state": {"method": "r²SCAN+U", "program": "dft", "energy_above_hull_meV_per_atom": 205, "magnetic_order": "antiferromagnetic"}, "notes_on_the_results": {"notes": ["The plasma frequency is 1.61 eV along c, 0.76 along a and 0.76 along b, with a root mean square of 1.12. On their own k-mesh, these sums have 0.085 states per eV and atom at the Fermi level.", "The resistivity times λ is 65.8 × 10⁻¹⁶ Ω m² along c, 246 along a and 249 along b, with a harmonic mean of 129.", "In this method it has few carriers, whose number rests on a slight overlap of the bands, so these figures are only rough.", "The remaining notes are on the crystal's structure and ground state.", "The crystal comes out as a metal with its U, which suits insulators: a U favours moments, and an order of charges or orbitals that would open a gap can be missed."]}, "run_times": {"this_property": ["r²SCAN+U single point with band energies, 5 runs (24 atoms, 288 k-points, spin-polarised): from 83 s (bands at 123 k-points) to 4.2 min (bands at 320 k-points) on 16 vCPUs (Intel Xeon), summing to 15 min.", "BoltzTraP2, band interpolation and Boltzmann transport, 3 runs (24 atoms, 8 bands): from 2 s (54 irreducible k-points) to 3 s (305 irreducible k-points) on 4 vCPUs (AMD EPYC), summing to 7 s.", "Together these used 4.0 vCPU-hours."]}}